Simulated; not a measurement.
{"property": "core-level binding energies and their shifts (XPS)", "surface": "amorphous SiO₂ with 4.1 OH per nm²", "species": "HF (hydrogen fluoride), adsorbed whole. No atom of it is within bonding distance of the surface. It donates 1 hydrogen bond and accepts 1 hydrogen bond.", "structure_from": "r²SCAN+rVV10 in our DFT code relaxed it, after a search with a learned potential. It's the lowest structure found in which the adsorbate stays whole, and its reactions, which may lead lower, weren't searched for. In that functional it lies at -0.73 eV from the clean slab and the free adsorbate.", "series": ["Core levels after adsorption of the hydrides of C, N, O and F on amorphous SiO₂ with 4.1 OH per nm², changing the element", "Core levels after adsorption of the hydrogen halides on amorphous SiO₂ with 4.1 OH per nm², changing the halogen", "Core levels after adsorption of fluorinating gases on amorphous SiO₂ with 4.1 OH per nm², changing the gas", "Core levels after adsorption of HF on hydroxylated amorphous oxides, changing the oxide", "Core levels after adsorption of HF on hydroxylated SiO₂, changing its form and face", "Core levels after adsorption of HF on the metals, nitrides and oxides that meet in selective deposition, changing the surface", "Core levels after adsorption of HF on amorphous SiO₂, changing how the surface is ended"], "slab": "The slab was cut from a glass that the learned potential PET-MAD-S 1.6 quenched from the melt, and that r²SCAN+rVV10 relaxed to zero stress. Its lower part is held, and the cut bonds there are capped with H or OH. That potential chose which silanols to condense, and annealed the top, and r²SCAN+rVV10 then chose among several forms. Here its cell has 60 O, 29 Si, 13 H and F in all, on 1.45 nm², which makes 0.69 of the added species per nm². This is one patch of 1.5 nm² of one glass, whose sites differ from each other and from other patches'. It has strained small rings, and hollows about 5 Å deep. The clean face is metastable, as a rearranged form of a slab of 101 atoms lies about 1.6 eV lower in r²SCAN+rVV10.", "definition": "A binding energy is the energy that takes one electron out of that atom's core shell, with the other electrons relaxed and the nuclei held, as in the main line of an X-ray photoelectron spectrum (XPS). It counts from the clean face's vacuum level, with the substrate's own lines held where they are on the clean face, as spectra are aligned in practice. A measured spectrum counts from the sample's Fermi level, and so lies several eV lower, so it's the distances between the lines here, the substrate's included, that compare with one. A shift is this line less the other, so that a positive one is a higher binding energy. Its initial-state part is the change in the depth of the shell's Kohn–Sham level without a hole, and its final-state part is the rest, which is negative where the hole is better screened. Satellites, multiplets and vibrations are left out.", "method": "Plane-wave PAW DFT in VASP 6.6.1, in r²SCAN, HSE06 and PBEsol, all on that one structure, with a cutoff of 450 eV, real-space projectors, Gaussian smearing of 0.05 eV, the Γ point, and the Coulomb kernel cut off across the vacuum. The PAW files are O, Si_GW, H and F. Each energy is the difference of two self-consistent total energies, with and without the hole (ΔSCF). The hole is spherical and has no spin, and the rest of the core is frozen. The runs have no spin. The electron leaves the slab. Our own classical correction turns the thin slab, with a hole in every cell, into a thick solid with one hole. It treats the hole as a charge in a layered dielectric (after Komsa and Pasquarello, Phys. Rev. Lett. 110, 095505, 2013), whose permittivity is the slab's own answer to a field in r²SCAN. With a hole the bands' fillings are held, with few or no empty bands, so VASP's warnings of too few bands and of their order are expected. The energy is minimised until a step gains under 3 meV, or for at most 16 steps (twice, if those still gain over 30), in PBEsol from the ground state's orbitals, and then in each other functional from the last one's. That aims at the state which grows out of the ground state, though where the hole pulls an empty level down, electrons can drift into it. Charges are Bader's, from critic2, and count the hole's own. They're only a rough guide to a shift, since a hole makes its atom's basin swell, and the border between two atoms of one element moves easily. So a species' gain of Bader electrons overstates what the hole draws from the slab, most of all where its atom is bonded to the surface. A bond here is a distance within about 0.4 Å of the sum of two covalent radii.", "scale": "The calculation gives only differences, so each functional is made to match one measured line of each element, which no shift depends on: F 1s at 694.31 eV in HF gas (as given by Beach, 1985); O 1s at 539.9 eV in H2O gas (as given by Ozaki et al., 2016); Si 2p3/2 at 107.1 eV in SiH4 gas (our estimate from the 107.3 eV that Ozaki et al., 2016 give for Si 2p, which we take for the doublet's centre).", "known_errors": "Our lab check was on OH, water and small molecules on oxides, half of them on TiO₂. r²SCAN missed 14 measured shifts between two lines of one element in one sample by 0.30 eV on average, or 11% of their mean size (HSE06 by 0.31 eV and PBEsol by 0.29 eV), and by 1.1 at most, and had the right sign in 14 of the 14 of 0.2 eV or more. It missed 4 distances between lines of unlike elements by 0.34 eV on average, or 0.16% (HSE06 by 0.26 eV and PBEsol by 0.53 eV), and by 0.5 at most. That met our own marks. It had no case like this one, with such a species on this sort of substrate, so these values' errors may be larger. On the molecules by which we chose the PAW files, r²SCAN's shifts differed on average from those of all-electron PySCF, whose whole core relaxes, by 0.03 eV for F (3%; 8 molecules; 0.01 eV in the final-state part alone), 0.03 eV for O (2%; 8 molecules; 0.05 eV in the final-state part alone) and 0.18 eV for Si (7%; 6 molecules; 0.11 eV in the final-state part alone). In tests on a few insulators and semiconductors, a line moved by 0.03 eV on average and 0.16 at most with the holes twice as far apart, at the same coverage (21 holes, in PBEsol); by 0.03 eV on average and 0.10 at most with a thicker slab (9 holes, in PBEsol); by 0.01 eV on average and 0.08 at most with a finer k-mesh (15 holes, in PBEsol); by 0.03 eV on average and 0.13 at most with a cutoff of 600 eV and exact projectors (9 holes, in r²SCAN). Between our thin slabs of one compound, the distance of the substrate's own lines from each other varies by up to about 0.4 eV (0.7 in SrTiO₃). No shift of a surface species from a free molecule was checked against measurements, and such a one also has the error of the face's vacuum level. The lines are for this coverage, and include the field of the species in the other cells. In three PBEsol tests outside metals, a quarter of the coverage moved a line by 0.14 to 0.37 eV, or 14 to 27% of the species' change to the vacuum level. A line also depends on its structure: bonds 0.02 Å shorter moved one molecule's Hf 4f by 0.22 eV.", "substrate": {"about": "Its own lines are of a hole on one atom near the clean slab's middle, which is only 5 Å under its outermost atoms, moved by their initial-state shifts to the mean of that element's atoms there.", "binding_energy_eV": {"Si 2p3/2": {"r²SCAN": 108.86, "HSE06": 108.91, "PBEsol": 108.59}, "O 1s": {"r²SCAN": 538.2, "HSE06": 538.17, "PBEsol": 538.16}}, "standard_deviation_of_those_atoms'_levels_in_r²SCAN_eV": {"Si": 0.18, "O": 0.16}, "electronic_permittivity_in_the_slab's_middle_in_r²SCAN": 2.3, "change_of_the_vacuum_level_from_the_clean_face's_in_r²SCAN_eV": 0.1}, "lines": [{"line": "F 1s", "atom": "F1", "which_is": "F in HF (which has no bond to the surface), bonded to H", "atoms_like_it_with_itself": 1, "bond_lengths_ang": {"H": [0.96]}, "hydrogen_bonds": ["accepted from O, 1.70 Å from the H", "donated to O, 1.59 Å from the H"], "height_over_the_clean_face's_outermost_heavy_atom_ang": -0.6, "binding_energy_eV": {"r²SCAN": 692.65, "HSE06": 692.62, "PBEsol": 692.57}, "shifts": [{"from": "free HF's F bonded to H", "eV": {"r²SCAN": -1.66, "HSE06": -1.69, "PBEsol": -1.74}, "initial-state_part_in_r²SCAN_eV": 0.13, "final-state_part_in_r²SCAN_eV": -1.79}], "in_r²SCAN": {"bader_charge_without_and_with_the_hole_e": [-0.8, -0.01], "species'_gain_of_bader_electrons_with_the_hole": 0.13, "correction_for_the_hole's_images_already_included_eV": 2.29}}], "agreement_of_the_functionals": {"shifts_whose_sign_they_agree_on": 1, "shifts_whose_sign_they_disagree_on": 0, "their_mean_span": "0.08 eV, or 5% of the shifts' mean size"}, "structure": {"about": "In Å, with z along the outward normal. The atoms with lines are numbered, and the rest of the species and the slab's nearest atoms follow.", "cell_ang": [[12.048, 0.0, 0.0], [-0.184, 12.041, 0.0], [0.0, 0.0, 21.0]], "atoms": ["F1 0.00 0.00 0.00", "H -0.49 -0.82 0.07", "O -1.36 -2.15 0.10", "H -0.91 1.42 0.17", "H -1.44 -2.66 0.91", "O -1.54 2.16 0.23", "O -1.93 -1.31 -2.21", "Si -2.36 -2.45 -1.18", "O 1.11 1.43 -2.97"]}, "run_times": ["the ground state of a slab in VASP, in PBEsol and then r²SCAN and then HSE06, with its answer to a field (103 atoms): 1,210 s on 16 vCPUs (AMD EPYC).", "a core hole of a slab in VASP, in PBEsol and then r²SCAN and then HSE06 (103 atoms): 358 s on 16 vCPUs (Intel Xeon)."]}